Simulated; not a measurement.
{"formula": "Y2MgZn6", "space_group": "P-3m1", "property": "optical response and colour of a metal", "method": {"name": "r²SCAN", "program": "dft", "known_error": "In our tests on 21 metals, its reflectance near 633 nm missed the measured one by 4 percentage points in the median, but by 19 to 28 in copper, TiN and AuAl₂, and in an earlier test by 38 in VN."}, "notes": ["The spectrum is that of independent particles, without local fields or spin–orbit coupling. The free electrons' damping isn't calculated, but taken as 0.1 eV. The transitions between bands are smeared by 0.1 eV, and their lifetimes, which would smooth peaks and dips, are left out.", "A reflectance is a flat surface's at normal incidence, and the colour is that of its mirror reflection in daylight. They and ε are means over polarisations. The film is free-standing and has that mean ε, and the sunlight is AM1.5G. The sphere is far smaller than the wavelength, and a value for a range is a mean over photon energy.", "The lowest plasmon is taken as the first energy at which ε₁ rises through zero with an ε₂ under 2, or under 5 if that zero is sharp. The strongest peak of energy loss can lie far higher. Over 8 eV ε₁ often grazes zero, so the plasmon can be many eV wide, and another zero could have counted. Its energy hasn't been tested against measurement."], "structure": {"cell": {"a": 5.762, "c": 5.843}, "sites": [["Y", "2d", "1/3", "2/3", 0.1478], ["Mg", "1a", 0, 0, 0], ["Zn", "6i", 0.1816, 0.8184, 0.6543]], "relaxed_in": "r²SCAN", "starting_structure": "a calculated one from the Alexandria database"}, "values": {"unscreened_plasma_energy_of_free_electrons_eV": 5.12, "least_unscreened_plasma_energy_over_polarisations_eV": 5.0, "polarisation_of_plasmon_and_onset": "none, as they are those of the mean ε", "lowest_plasmon_eV": 12.77, "interband_onset_eV": null, "reflectance_percent": {"450 nm": 52, "550 nm": 54, "633 nm": 67, "650 nm": 70}, "permittivity_at_633_nm": {"ε1": -10, "ε2": 10}, "interband_ε2": {"0.5 eV": 121, "0.75 eV": 59, "1 eV": 44, "1.25 eV": 28, "1.5 eV": 19, "2 eV": 9.6, "3 eV": 10, "5 eV": 6.0}, "plasmonic_quality_−ε1/ε2_at_633_nm": 1.0, "colour_CIELAB": {"L*": 80, "a*": 6, "b*": 4, "C*": 7}, "sunlight_absorbed_by_an_opaque_piece_percent": 30, "daylight_through_a_10_nm_film_percent": 36, "width_of_hyperbolic_range_eV": 0.0, "absorption_of_a_small_sphere_in_water_um2_per_um3": {"400 to 700 nm": 22, "700 to 1350 nm": 3.4}, "mean_interband_ε2_from_800_to_2500_nm": 48}, "ground_state": {"method": "r²SCAN", "program": "dft", "energy_above_hull_meV_per_atom": 79, "magnetic_order": "none"}, "notes_on_the_results": {"notes": ["The free electrons' plasma energy is 5.12 eV (5.2 across c and 5.0 along c). With the transitions between bands, the lowest plasmon lies at 12.77 eV, where the mean ε₁ rises through zero and ε₂, with the free electrons' part, is 0.46.", "Up to 8 eV, the mean ε₂ of the transitions between bands has a local peak of 13 at 3.6 eV. It is already over 1 at 0.3 eV, the lowest energy that is looked at, so no onset is given. A clear window, in which it stays under 1 just above the plasmon, is looked for only where the plasmon lies under 5 eV.", "At 633 nm, by axis, ε is −13 + 11i across c and −5.3 + 7.3i along c. Depending on the polarisation, it reflects 72% across c and 57% along c, a contrast of 15 points.", "The absorption of a small sphere of it in water has no strong, clear peak between 0.5 and 5 eV, but rises to 88 μm² per μm³ by 5 eV. The sphere's plasmon needs ε₁ near −3.5 and a small ε₂.", "From 2.31 eV to 3.52 eV, ε₁ is negative for one polarisation and positive for another. But to count as hyperbolic it has to be larger in size than ε₂ in both, and no such range is 0.05 eV wide. Within that stretch it comes nearest at 3.32 eV, where ε is −4.0 + 10i across c and 3.9 + 13i along c."]}, "run_times": {"this_property": ["r²SCAN single point with independent-particle optics (9 atoms, 486 k-points, 115 bands, k·p interpolation between the k-points): 73 s on 4 vCPUs (AMD EPYC)."]}}